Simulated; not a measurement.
{"formula": "FeWO4", "space_group": "P2/c", "property": "an error bar on a formation energy", "method": {"name": "BEEF-vdW's ensemble, starting from the crystal as relaxed in r²SCAN+U (U = 2.5 eV on Fe and 3 eV on W)", "program": "VASP 6.6.1", "settings": {"compare": "elements"}, "run_in": "BEEF-vdW", "as_run": ["Energies in BEEF-vdW, by VASP. Each spread is one standard deviation over its ensemble of functionals, with the structures and densities held.", "The crystal was relaxed again in BEEF-vdW, from its ground state's magnetic order, and its volume grew by 1.6%."], "by_quantity": ["formation energy: BEEF-vdW, with its ensemble's spread"], "in_general": "The crystal, its elements and competing phases are relaxed in BEEF-vdW, which has an ensemble of variants (Wellendorff et al., 2012). All variants are GGAs with the same dispersion, so their spread misses shared errors. Of our 124 nonmagnetic compounds, 65% had a measured enthalpy within one spread. BEEF-vdW's formation enthalpies averaged 0.18 eV per atom too shallow for insulators, 0.12 for carbides, nitrides and borides, and about right for intermetallics. VASP gives the energies, their parts, forces and stresses, and ASE makes the ensemble's members from the parts. Our own scripts step the structures to their minima, take differences between phases, and work out the members' spread and shares."}, "notes": ["Energies in BEEF-vdW, by VASP. Each spread is one standard deviation over its ensemble of functionals, with the structures and densities held.", "It wasn't set against any competing phase.", "All the ensemble's functionals are GGAs, so its spread leaves out what a U or exact exchange would do to d or f electrons with moments. Our 124 test compounds had no moments."], "values": {"formation_energy_in_BEEF-vdW_in_eV_per_atom": -1.801, "spread_of_the_formation_energy_over_BEEF-vdW's_ensemble_in_eV_per_atom": 0.269}, "structure": {"cell": {"a": 4.763, "b": 5.686, "c": 4.995, "beta": 90.16}, "sites": [["Fe", "2e", 0, 0.1719, 0.25], ["W", "2f", 0.5, 0.68, 0.25], ["O", "4g", 0.2456, 0.1247, 0.6069], ["O", "4g", 0.2888, 0.3911, 0.0652]], "relaxed_in": "r²SCAN+U (U = 2.5 eV on Fe and 3 eV on W)", "starting_structure": "a measured one from the Crystallography Open Database"}, "notes_on_the_results": {"notes": ["The crystal was relaxed again in BEEF-vdW, from its ground state's magnetic order, and its volume grew by 1.6%.", "Formation energy: −1.801 eV per atom, with a spread of 0.269, from ferromagnetic bcc Fe (space group Im-3m), bcc W (space group Im-3m) and O₂ molecules.", "BEEF-vdW is run without the Hubbard U that the ground state had on Fe and W, so a partly filled shell's gap may shrink or close."], "on_the_method": {"uncertainty_of_the_calculation": {"formation energy": "0.27 eV per atom"}}}, "run_times": {"this_calculation": ["VASP, BEEF-vdW single point, 3 runs (24 atoms, spin-polarised): from 91 s (18 k-points, light settings) to 19 min (96 k-points) on 32 vCPUs (AMD EPYC), summing to 32 min.", "The learned potential PET-OMat, finite-difference Hessian to precondition DFT's relaxation (24 atoms): 11 s on 4 vCPUs (AMD EPYC).", "VASP, BEEF-vdW relaxation (24 atoms, 72 k-points, spin-polarised, 5 steps): 34 min on 32 vCPUs (AMD EPYC).", "VASP, BEEF-vdW single point with its error ensemble (24 atoms, 72 k-points, spin-polarised): 10 min on 32 vCPUs (AMD EPYC).", "VASP, BEEF-vdW single point with its error ensemble, 3 runs: from 21 s (1 atom, 19×19×19 k-mesh) to 4.4 min (2 atoms, 1 k-point, spin-polarised) on 16 vCPUs (AMD EPYC), summing to 5.3 min.", "Together these used 42 vCPU-hours."]}}